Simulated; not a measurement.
{"formula": "Cu3SbS3", "space_group": "P2_12_12_1", "property": "orbital make-up of the electronic states", "method": {"name": "r²SCAN, with Löwdin's projections of the states", "program": "our DFT code", "known_error": "In our tests on 61 crystals, our DFT code and VASP agreed within 0.05 eV on a centre and 1 point on a share nine times in ten, but another choice of orbitals often changes a share by 10 to 60% of itself, and typically moves a centre by 0.1 eV, or by 0.3 for an early metal's d and 0.7 for a metal's p."}, "notes": ["Our DFT code projects the states on free atoms' orbitals, made orthogonal by Löwdin's method, and our own script averages over energy, so counts and shares are approximate.", "A shell's centre is the mean energy of the middle 80% of its filled states, over all its element's atoms, and its marks are the means around their 10% and 90% points. Its count includes its share of the bonds, so a formally empty shell has one too.", "Energies are from the valence-band top, and states are counted down to −12 eV, or −17 for Sb 5s, Sb 5p and S 3p. A shell may have gaps between its marks, so its centre is a mean and needn't be a level. Weight in a distant band can pull a mark far out, and the centre too.", "The shares of the highest filled and the lowest empty state are means over any states that are degenerate with them. Those within 0.3 eV can differ, since a flatter band nearby can outweigh that state.", "The rest of the states lies in shells that aren't named, such as most elements' outer s, or in no orbital, as between the atoms. Most metals' empty p shells aren't projected on, so their neighbours' counts and shares take in part of that weight.", "These states are calculated without spin–orbit coupling, which would split Sb 5p.", "The remaining notes are on the crystal's structure and ground state.", "r²SCAN puts Cu's and Ag's filled d levels too high, so such a compound's gap is typically 0.6 to 1.1 eV too narrow, and can close."], "values": {"filled_shells": {"Cu 3d": {"electrons_per_atom": 9.8, "centre_eV": -2.11, "lower_mark_eV": -3.9, "upper_mark_eV": -1.0}, "Sb 5s": {"electrons_per_atom": 1.8, "centre_eV": -8.91, "lower_mark_eV": -14.5, "upper_mark_eV": -2.7}, "Sb 5p": {"electrons_per_atom": 2.5, "centre_eV": null, "lower_mark_eV": null, "upper_mark_eV": -1.3}, "S 3p": {"electrons_per_atom": 4.8, "centre_eV": -4.16, "lower_mark_eV": -6.5, "upper_mark_eV": -0.8}}, "shares_within_0.3_eV_of_the_valence_band_top_percent": {"Cu 3d": 52, "S 3p": 42, "Sb 5p": 2, "Sb 5s": 1, "the rest": 4}, "shares_within_0.3_eV_of_the_conduction_band_bottom_percent": {"Sb 5p": 51, "S 3p": 18, "Cu 3d": 7, "Sb 5s": 1, "the rest": 24}, "shares_of_the_highest_filled_state_percent": {"Cu 3d": 53, "S 3p": 43, "Sb 5p": 1, "the rest": 4}, "shares_of_the_lowest_empty_state_percent": {"Sb 5p": 55, "S 3p": 15, "Cu 3d": 7, "the rest": 22}}, "structure": {"cell": {"a": 6.503, "b": 8.031, "c": 10.268}, "sites": [["Cu", "4a", 0.0141, 0.0757, 0.0368], ["Cu", "4a", 0.0578, 0.6692, 0.0935], ["Cu", "4a", 0.1315, 0.8685, 0.4141], ["Sb", "4a", 0.1142, 0.7267, 0.7636], ["S", "4a", 0.1, 0.3164, 0.9263], ["S", "4a", 0.0988, 0.3379, 0.5553], ["S", "4a", 0.123, 0.0498, 0.2472]], "relaxed_in": "r²SCAN", "starting_structure": "a calculated one from the Materials Project"}, "ground_state": {"method": "r²SCAN", "program": "our DFT code", "energy_above_hull_meV_per_atom": 39, "magnetic_order": "none"}, "notes_on_the_results": {"notes": ["Part of Sb 5p lies far down, among the s bands, which pull its lower mark down to −11.8 eV, and can pull its centre too, which comes out at −4.61 eV, so neither is given as a value."]}, "run_times": {"this_property": ["Our DFT code, r²SCAN single point with density of states (28 atoms, 36 k-points, 378-point k-mesh for the density of states): 3.5 min on 16 vCPUs (AMD EPYC)."]}}